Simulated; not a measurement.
{"formula": "Li2V18O39", "space_group": "C2/m", "property": "magnetic ground state among collinear orders", "method": {"name": "r²SCAN+U (U = 1 eV on V)", "program": "dft", "known_error": "On oxides and halides with a U in our tests, it told rightly whether a magnet has a net moment or is an antiferromagnet in 158 of 184, missed measured ordered moments by 0.3 μB on average, and gave an order to 10 of 11 that really have none. Its competing phases and elements may have used any of our builds. Put on one zero, their energies agreed within 0.13 meV per atom in nine of ten, but about one magnetic run in fifty ended in another state."}, "notes": ["The moments are spins alone, and a site's is that within a sphere whose radius is about 0.4 of its atom's shortest bond.", "A label such as V1 counts that element's sites, in the structure's order.", "The polarisation is averaged over about 0.1 eV.", "A U can give moments to a compound with one d electron that really has none, as it does the metal SrVO₃, and VO₂, whose ions really pair."], "caution": "Some of these results are doubtful; see the notes after them.", "structure": {"cell": {"a": 21.952, "b": 3.664, "c": 17.212, "beta": 105.28}, "sites": [["Li", "4i", 0.2417, 0, 0.341], ["V", "4i", 0.0503, 0, 0.0984], ["V", "4i", 0.0885, 0, 0.8249], ["V", "4i", 0.1409, 0, 0.6558], ["V", "4i", 0.1892, 0, 0.0212], ["V", "4i", 0.2427, 0, 0.8476], ["V", "4i", 0.2986, 0, 0.5513], ["V", "4i", 0.3811, 0, 0.7614], ["V", "4i", 0.4343, 0, 0.4727], ["V", "4i", 0.4782, 0, 0.3099], ["O", "2a", 0, 0, 0], ["O", "4i", 0.026, 0, 0.8604], ["O", "4i", 0.0503, 0, 0.7015], ["O", "4i", 0.081, 0, 0.5457], ["O", "4i", 0.1089, 0, 0.2147], ["O", "4i", 0.1253, 0, 0.0536], ["O", "4i", 0.1535, 0, 0.9086], ["O", "4i", 0.1738, 0, 0.7693], ["O", "4i", 0.2091, 0, 0.6332], ["O", "4i", 0.2306, 0, 0.4501], ["O", "4i", 0.2551, 0, 0.1245], ["O", "4i", 0.2815, 0, 0.9676], ["O", "4i", 0.3006, 0, 0.8028], ["O", "4i", 0.3313, 0, 0.6661], ["O", "4i", 0.3632, 0, 0.5221], ["O", "4i", 0.3848, 0, 0.354], ["O", "4i", 0.4152, 0, 0.2048], ["O", "4i", 0.4368, 0, 0.8763], ["O", "4i", 0.4544, 0, 0.7166], ["O", "4i", 0.4944, 0, 0.5724]], "relaxed_in": "r²SCAN+U (U = 1 eV on V)", "starting_structure": "a measured one from the Crystallography Open Database"}, "values": {"magnetic_order": "ferromagnetic", "kind_of_order_is_decided_in_this_method": false, "net_moment_μB_per_formula_unit": 14.0, "magnetisation_T": 0.24, "site_moments_μB": {"V1": 0.88, "V2": 0.28, "V3": 0.61, "V4": 0.65, "V5": 0.26, "V6": 0.71, "V7": 0.69, "V8": 0.98, "V9": 0.72, "O1": -0.19, "O2": -0.06, "O4": -0.08, "O5": -0.09, "O6": -0.1, "O7": -0.09, "O8": -0.09, "O9": -0.08, "O13": -0.04, "O14": -0.1, "O15": -0.11, "O18": -0.11, "O19": -0.1, "O20": -0.06}, "spin_polarisation_at_fermi_level_percent": 100, "whole_band_gap_of_the_insulating_spin_eV": 2.87, "list_of_orders": [{"order": "parallel spins", "energy_meV_per_magnetic_atom": 0}, {"order": "spins opposed in none of the V8–V8 pairs at 2.79 Å, all of the V3–V8 pairs at 3.01 Å, none of the V6–V6 pairs at 3.01 Å, none of the V1–V1 pairs at 3.52 Å, none of the V6–V8 pairs at 3.58 Å, none of the V6–V7 pairs at 3.59 Å and none of the V1–V4 pairs at 3.63 Å", "energy_meV_per_magnetic_atom": 3.1}, {"order": "spins opposed in all of the V8–V8 pairs at 2.79 Å, none of the V3–V8 pairs at 3.01 Å, none of the V6–V6 pairs at 3.01 Å, none of the V1–V1 pairs at 3.52 Å, none of the V6–V8 pairs at 3.58 Å, none of the V6–V7 pairs at 3.59 Å and none of the V1–V4 pairs at 3.63 Å", "energy_meV_per_magnetic_atom": 6.2}, {"order": "spins opposed in all of the V8–V8 pairs at 2.79 Å, half of the V3–V8 pairs at 3.01 Å, half of the V6–V6 pairs at 3.01 Å, all of the V1–V1 pairs at 3.52 Å, all of the V6–V8 pairs at 3.58 Å, all of the V6–V7 pairs at 3.59 Å and all of the V1–V4 pairs at 3.63 Å", "energy_meV_per_magnetic_atom": 57}]}, "ground_state": {"method": "r²SCAN+U", "program": "dft", "energy_above_hull_meV_per_atom": 29}, "notes_on_the_results": {"notes": ["By their coarse meshes of k-points, the list's energies can be several meV off.", "The magnetic order is undecided, since the lowest states are too close to rank with confidence. One of them has opposed spins and no net moment, and the values are for another. The pairs that O bridges at over 140° are V–O–V at 3.47 to 3.73 Å (142 to 180°).", "This is the lowest state found from 58 collinear starts. The list's distances and energies, per magnetic atom, are from rougher runs with fewer k-points, on the structure relaxed from parallel spins. With the two compared states relaxed and with the full k-points, the best other state (spins opposed in all of the V8–V8 pairs at 2.79 Å, none of V3–V8 at 3.01 Å, none of V6–V6 at 3.01 Å, none of V1–V1 at 3.52 Å, none of V6–V8 at 3.58 Å, none of V6–V7 at 3.59 Å and none of V1–V4 at 3.63 Å) lies 2.5 meV per magnetic atom higher. The list leaves out further states, from +8.1 up. The atoms that count as magnetic here are 7/9 of the V.", "The electrons with a U may settle in several states, and this is the lowest that a search found in this cell.", "It is a half-metal, with its gap in the minority spin.", "The crystal comes out as a metal with its U, which suits insulators: a U favours moments, and an order of charges or orbitals that would open a gap can be missed."]}}